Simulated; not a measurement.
{"formula": "C22H30FeO4", "space_group": "P-1", "property": "electric field gradients and quadrupole couplings", "method": {"name": "r²SCAN+rVV10", "program": "dft", "known_error": "In our tests on 74 crystals, 83 quadrupole couplings of various elements lay typically 10% from the measured ones, and within 25% four times in five, though small ones can be far off."}, "notes": ["The gradients are for atoms at rest. Vzz is the tensor's principal value of largest size. A coupling is the size of eQVzz/h, for the isotope's tabulated quadrupole moment Q (Stone, IAEA, INDC(NDS)-0833, 2021). A site's number counts its element's sites in the structure's order.", "Our tests had no ²H. Where water or a CH₃, NH₃ or NH₄ group turns, a measured coupling is an average, and can be far smaller.", "The remaining notes are on the crystal's structure and ground state.", "In a crystal of molecules, the gap in r²SCAN+rVV10 was typically 35 to 45% narrower than by G₀W₀ in our tests."], "caution": "Some of these results are doubtful; see the notes after them.", "structure": {"cell": {"a": 6.118, "b": 8.03, "c": 10.168, "alpha": 84.14, "beta": 76.04, "gamma": 82.69}, "sites": [["Fe", "1a", 0, 0, 0], ["H", "2i", 0.0627, 0.7859, 0.2262], ["H", "2i", 0.0568, 0.6093, 0.694], ["H", "2i", 0.0564, 0.1177, 0.4075], ["H", "2i", 0.1034, 0.4277, 0.8024], ["H", "2i", 0.1514, 0.1941, 0.541], ["H", "2i", 0.1915, 0.2861, 0.0359], ["H", "2i", 0.24, 0.4333, 0.6275], ["H", "2i", 0.235, 0.586, 0.9633], ["H", "2i", 0.3096, 0.0196, 0.4544], ["H", "2i", 0.3003, 0.5265, 0.1969], ["H", "2i", 0.3398, 0.0279, 0.7599], ["H", "2i", 0.3919, 0.9788, 0.1016], ["H", "2i", 0.3736, 0.6374, 0.3202], ["H", "2i", 0.4546, 0.7162, 0.9015], ["H", "2i", 0.4808, 0.339, 0.8523], ["C", "2i", 0.0376, 0.9162, 0.1898], ["C", "2i", 0.1067, 0.1801, 0.0889], ["C", "2i", 0.1333, 0.8206, 0.8665], ["C", "2i", 0.1752, 0.9849, 0.8034], ["C", "2i", 0.183, 0.5085, 0.7154], ["C", "2i", 0.2121, 0.0182, 0.1233], ["C", "2i", 0.2036, 0.1378, 0.4438], ["C", "2i", 0.3057, 0.6742, 0.8788], ["C", "2i", 0.3833, 0.5754, 0.7491], ["C", "2i", 0.4401, 0.5712, 0.2277], ["C", "2i", 0.4929, 0.6942, 0.6324], ["O", "2i", 0.3242, 0.2522, 0.3419], ["O", "2i", 0.4271, 0.7371, 0.5295]], "relaxed_in": "r²SCAN+rVV10", "starting_structure": "a measured one from the Crystallography Open Database"}, "values": {"sites": {"Fe": {"Vzz_1e21_V_per_m2": 12.3, "asymmetry": 0.02}, "H1": {"Vzz_1e21_V_per_m2": 3.01, "asymmetry": 0.06, "isotope": "2H", "quadrupole_coupling_size_MHz": 0.208, "highest_NQR_line_MHz": 0.159}, "H2": {"Vzz_1e21_V_per_m2": 2.81, "asymmetry": 0.03, "isotope": "2H", "quadrupole_coupling_size_MHz": 0.195, "highest_NQR_line_MHz": 0.147}, "H3": {"Vzz_1e21_V_per_m2": 2.77, "asymmetry": 0.1, "isotope": "2H", "quadrupole_coupling_size_MHz": 0.191, "highest_NQR_line_MHz": 0.148}, "H4": {"Vzz_1e21_V_per_m2": 2.79, "asymmetry": 0.04, "isotope": "2H", "quadrupole_coupling_size_MHz": 0.193, "highest_NQR_line_MHz": 0.146}, "H5": {"Vzz_1e21_V_per_m2": 2.79, "asymmetry": 0.1, "isotope": "2H", "quadrupole_coupling_size_MHz": 0.193, "highest_NQR_line_MHz": 0.149}, "H6": {"Vzz_1e21_V_per_m2": 3.0, "asymmetry": 0.07, "isotope": "2H", "quadrupole_coupling_size_MHz": 0.208, "highest_NQR_line_MHz": 0.159}, "H7": {"Vzz_1e21_V_per_m2": 2.8, "asymmetry": 0.03, "isotope": "2H", "quadrupole_coupling_size_MHz": 0.194, "highest_NQR_line_MHz": 0.147}, "H8": {"Vzz_1e21_V_per_m2": 2.74, "asymmetry": 0.03, "isotope": "2H", "quadrupole_coupling_size_MHz": 0.189, "highest_NQR_line_MHz": 0.143}, "H9": {"Vzz_1e21_V_per_m2": 2.65, "asymmetry": 0.1, "isotope": "2H", "quadrupole_coupling_size_MHz": 0.183, "highest_NQR_line_MHz": 0.142}, "H10": {"Vzz_1e21_V_per_m2": 2.82, "asymmetry": 0.03, "isotope": "2H", "quadrupole_coupling_size_MHz": 0.195, "highest_NQR_line_MHz": 0.148}, "H11": {"Vzz_1e21_V_per_m2": 2.95, "asymmetry": 0.06, "isotope": "2H", "quadrupole_coupling_size_MHz": 0.204, "highest_NQR_line_MHz": 0.156}, "H12": {"Vzz_1e21_V_per_m2": 2.97, "asymmetry": 0.06, "isotope": "2H", "quadrupole_coupling_size_MHz": 0.205, "highest_NQR_line_MHz": 0.157}, "H13": {"Vzz_1e21_V_per_m2": 2.7, "asymmetry": 0.04, "isotope": "2H", "quadrupole_coupling_size_MHz": 0.187, "highest_NQR_line_MHz": 0.142}, "H14": {"Vzz_1e21_V_per_m2": 2.76, "asymmetry": 0.02, "isotope": "2H", "quadrupole_coupling_size_MHz": 0.19, "highest_NQR_line_MHz": 0.144}, "H15": {"Vzz_1e21_V_per_m2": 2.81, "asymmetry": 0.04, "isotope": "2H", "quadrupole_coupling_size_MHz": 0.194, "highest_NQR_line_MHz": 0.148}, "C1": {"Vzz_1e21_V_per_m2": 1.87, "asymmetry": 0.27}, "C2": {"Vzz_1e21_V_per_m2": 1.66, "asymmetry": 0.05}, "C3": {"Vzz_1e21_V_per_m2": 1.76, "asymmetry": 0.09}, "C4": {"Vzz_1e21_V_per_m2": 1.7, "asymmetry": 0.2}, "C5": {"Vzz_1e21_V_per_m2": 0.8, "asymmetry": 0.63}, "C6": {"Vzz_1e21_V_per_m2": 1.81, "asymmetry": 0.2}, "C7": {"Vzz_1e21_V_per_m2": 4.99, "asymmetry": 0.06}, "C8": {"Vzz_1e21_V_per_m2": -0.84, "asymmetry": 0.57}, "C9": {"Vzz_1e21_V_per_m2": -0.64, "asymmetry": 0.77}, "C10": {"Vzz_1e21_V_per_m2": 0.95, "asymmetry": 0.43}, "C11": {"Vzz_1e21_V_per_m2": -3.77, "asymmetry": 0.93}, "O1": {"Vzz_1e21_V_per_m2": 15.8, "asymmetry": 0.33, "Vzz_axis": "at 34° to its shortest bond (to C)", "isotope": "17O", "quadrupole_coupling_size_MHz": 9.76, "highest_NQR_line_MHz": 2.87}, "O2": {"Vzz_1e21_V_per_m2": -15.1, "asymmetry": 0.06, "Vzz_axis": "at 90° to its shortest bond (to C)", "isotope": "17O", "quadrupole_coupling_size_MHz": 9.33, "highest_NQR_line_MHz": 2.8}}}, "ground_state": {"method": "r²SCAN+rVV10", "program": "dft", "energy_above_hull_meV_per_atom": 149, "magnetic_order": "none"}, "notes_on_the_results": {"notes": ["By Löwdin's projections, O1's p orbital along the axis of Vzz holds 1.27 electrons, and the two across it 1.71 each on average; O2's p orbital along the axis of Vzz holds 1.82 electrons, and the two across it 1.47 each on average. These counts move charge from anions to cations, so they compare only between sites with like neighbours, and to about 0.03 electron. In our tests such counts followed large changes of a gradient, but not always those of about 10%.", "Where the asymmetry is near 1, Vzz's sign and axis say little.", "The remaining notes are on the crystal's structure and ground state.", "Its volume ends 8% smaller than in the measured structure from which it began. The calculation leaves out thermal and zero-point expansion."]}, "run_times": {"this_property": ["r²SCAN+rVV10 single point with electric field gradients (57 atoms, 90 k-points): 12 s on 16 vCPUs (AMD EPYC).", "r²SCAN+rVV10 single point (57 atoms, 90 k-points): 38 s on 16 vCPUs (Intel Xeon).", "Together these used 13 vCPU-minutes."]}}